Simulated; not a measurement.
{"formula": "MgTaNbO6", "space_group": "P2_12_12", "property": "electric field gradients and quadrupole couplings", "method": {"name": "r²SCAN", "program": "dft", "known_error": "In our tests on 74 crystals, 83 quadrupole couplings of various elements lay typically 10% from the measured ones, and within 25% four times in five, though small ones can be far off."}, "notes": ["The gradients are for atoms at rest. Vzz is the tensor's principal value of largest size. A coupling is the size of eQVzz/h, for the isotope's tabulated quadrupole moment Q (Stone, IAEA, INDC(NDS)-0833, 2021). A site's number counts its element's sites in the structure's order.", "Spin–orbit coupling is left out, which can move the gradients at and beside Ta. In our tests it moved some heavy elements' by next to nothing, and Bi's in Bi₂Se₃ by over half.", "The remaining notes are on the crystal's structure and ground state.", "In a wide-gap oxide of Ti, V, Nb, Ta, Mo or W, the gap in r²SCAN is typically 0 to 15% below the measured edge of absorption, by our tests."], "caution": "Some of these results are doubtful; see the notes after them.", "values": {"sites": {"Mg1": {"Vzz_1e21_V_per_m2": -0.47, "asymmetry": 0.96, "isotope": "25Mg", "quadrupole_coupling_size_MHz": 2.25, "highest_NQR_line_MHz": 0.599}, "Mg2": {"Vzz_1e21_V_per_m2": -0.36, "asymmetry": 0.79, "isotope": "25Mg", "quadrupole_coupling_size_MHz": 1.72, "highest_NQR_line_MHz": 0.472}, "Ta": {"Vzz_1e21_V_per_m2": 16.6, "asymmetry": 0.45, "isotope": "181Ta", "quadrupole_coupling_size_MHz": 1274, "highest_NQR_line_MHz": 267}, "Nb": {"Vzz_1e21_V_per_m2": 7.2, "asymmetry": 0.32, "Vzz_axis": "at 42° to its shortest bond (to O)", "isotope": "93Nb", "quadrupole_coupling_size_MHz": 55.7, "highest_NQR_line_MHz": 9.2}, "O1": {"Vzz_1e21_V_per_m2": 0.85, "asymmetry": 0.8, "isotope": "17O", "quadrupole_coupling_size_MHz": 0.529, "highest_NQR_line_MHz": 0.144}, "O2": {"Vzz_1e21_V_per_m2": 0.99, "asymmetry": 0.21, "isotope": "17O", "quadrupole_coupling_size_MHz": 0.612, "highest_NQR_line_MHz": 0.182}, "O3": {"Vzz_1e21_V_per_m2": -3.52, "asymmetry": 0.57, "isotope": "17O", "quadrupole_coupling_size_MHz": 2.18, "highest_NQR_line_MHz": 0.618}, "O4": {"Vzz_1e21_V_per_m2": -3.51, "asymmetry": 0.63, "isotope": "17O", "quadrupole_coupling_size_MHz": 2.17, "highest_NQR_line_MHz": 0.611}, "O5": {"Vzz_1e21_V_per_m2": -2.51, "asymmetry": 0.47, "isotope": "17O", "quadrupole_coupling_size_MHz": 1.56, "highest_NQR_line_MHz": 0.449}, "O6": {"Vzz_1e21_V_per_m2": -2.3, "asymmetry": 0.37, "isotope": "17O", "quadrupole_coupling_size_MHz": 1.42, "highest_NQR_line_MHz": 0.416}}}, "structure": {"cell": {"a": 5.034, "b": 14.202, "c": 5.715}, "sites": [["Mg", "2a", 0, 0, 0.0812], ["Mg", "2b", 0, 0.5, 0.5927], ["Ta", "4c", 0.0051, 0.3394, 0.0721], ["Nb", "4c", 0.005, 0.1588, 0.5659], ["O", "4c", 0.1593, 0.079, 0.3634], ["O", "4c", 0.1599, 0.4204, 0.8675], ["O", "4c", 0.1664, 0.7436, 0.375], ["O", "4c", 0.1712, 0.755, 0.8758], ["O", "4c", 0.1785, 0.0959, 0.8529], ["O", "4c", 0.1787, 0.4039, 0.3568]], "relaxed_in": "r²SCAN", "starting_structure": "a guess, made by putting other elements into another crystal's structure, and relaxing or resizing it with learned potentials"}, "ground_state": {"method": "r²SCAN", "program": "dft", "energy_above_hull_meV_per_atom": 0, "magnetic_order": "none"}, "notes_on_the_results": {"notes": ["By Löwdin's projections, Nb's d orbitals hold 3.02 electrons, and dxy + dx²−y² − (dxz + dyz)/2 − dz² is +0.02, with z along the axis of Vzz. These counts move charge from anions to cations, so they compare only between sites with like neighbours, and to about 0.03 electron. A positive imbalance makes Vzz more positive, but uneven p orbitals, which aren't counted, often outweigh it.", "Where the asymmetry is near 1, Vzz's sign and axis say little."]}, "run_times": {"this_property": ["r²SCAN single point with electric field gradients (36 atoms, 100 k-points): 24 s on 16 vCPUs (AMD EPYC).", "r²SCAN single point (36 atoms, 100 k-points): 32 s on 16 vCPUs (AMD EPYC).", "Together these used 15 vCPU-minutes."]}}